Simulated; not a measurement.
{"material": "amorphous As₁₆Ge₁₅Te₆₉", "nominal_atomic_percent": {"As": 16.0, "Ge": 15.0, "Te": 69.0}, "how_its_cells_were_made": "A learned potential (a NEP) cooled 6 melts of about 100 atoms (starting temperature 1200 K) at 0.7 K/ps, under 0.3 GPa, and another, PET-MAD, annealed them. VASP, in r²SCAN+rVV10 without spin, then relaxed each glass's atoms and volume at 0 K. The melts were cooled under a load, which was chosen to bring six trial glasses near their measured densities. So fast a quench leaves more disorder than a real glass has, and the composition may really crystallise or unmix.", "cell": "Number 6 of 6. One cell's values scatter about the glass's.", "atoms_in_the_cell": {"As": 16, "Ge": 15, "Te": 69}, "structure": {"method": "A learned potential's quench, last relaxed in r²SCAN+rVV10 by our DFT code.", "cubic_cell_side_angstrom": 14.985, "positions_angstrom": {"As": [[11.17, 9.65, 13.21], [10.91, 0.19, 8.17], [0.18, 9.81, 10.28], [2.27, 12.42, 1.67], [12.05, 4.19, 2.24], [5.08, 7.34, 3.55], [4.01, 5.17, 4.12], [13.17, 10.93, 14.07], [5.47, 1.75, 5.71], [14.8, 11.97, 2.06], [3.97, 9.22, 9.8], [0.86, 3.4, 3.79], [5.0, 8.49, 5.79], [11.17, 5.9, 8.37], [2.36, 10.75, 11.04], [5.83, 12.04, 7.11]], "Ge": [[3.8, 10.81, 7.91], [6.86, 0.7, 0.36], [3.64, 2.91, 14.19], [0.65, 0.06, 14.37], [11.46, 7.24, 5.05], [1.61, 6.82, 11.86], [6.08, 10.26, 10.58], [11.15, 13.09, 4.11], [13.48, 6.96, 14.47], [8.95, 11.51, 1.51], [13.58, 1.06, 5.61], [4.84, 2.38, 10.45], [3.68, 5.81, 9.31], [6.18, 12.11, 13.96], [7.38, 6.66, 4.27]], "Te": [[7.82, 2.75, 9.57], [1.52, 5.99, 3.64], [11.4, 10.73, 2.12], [14.91, 11.4, 8.08], [8.49, 13.34, 3.35], [10.06, 1.52, 13.72], [11.92, 13.32, 14.12], [8.68, 4.95, 2.73], [2.56, 9.49, 6.0], [9.7, 5.99, 13.65], [2.22, 1.35, 0.98], [1.98, 2.02, 7.35], [7.54, 0.09, 8.78], [12.17, 10.19, 7.26], [9.65, 8.06, 8.33], [6.03, 10.92, 4.68], [13.39, 0.04, 0.77], [0.64, 0.7, 11.84], [10.36, 4.73, 6.08], [4.44, 5.67, 6.71], [5.63, 4.47, 12.1], [14.43, 12.46, 4.67], [7.39, 1.09, 12.83], [10.84, 8.3, 0.52], [14.47, 3.12, 1.54], [13.51, 0.26, 8.08], [4.22, 0.75, 12.5], [2.87, 9.86, 1.53], [7.58, 6.83, 9.72], [7.56, 4.75, 0.23], [8.78, 12.17, 13.97], [2.33, 12.76, 8.86], [1.2, 6.98, 9.3], [8.62, 8.98, 4.61], [13.28, 9.66, 4.64], [1.32, 9.06, 13.09], [10.78, 14.23, 10.64], [12.5, 7.7, 12.04], [3.66, 12.75, 4.75], [0.01, 9.33, 2.13], [1.62, 12.65, 14.05], [10.65, 2.59, 9.46], [4.23, 0.52, 7.66], [7.49, 5.14, 6.46], [5.47, 12.63, 11.53], [13.72, 4.42, 10.89], [7.53, 8.51, 11.93], [7.33, 9.43, 1.92], [11.43, 0.81, 4.22], [13.13, 1.79, 11.62], [13.99, 3.66, 5.62], [2.76, 5.96, 0.39], [11.95, 4.58, 14.54], [13.93, 11.83, 11.68], [4.51, 0.24, 3.74], [10.48, 12.4, 6.61], [4.06, 6.66, 12.98], [5.47, 2.73, 1.32], [5.34, 9.77, 14.64], [11.37, 11.55, 10.47], [7.82, 0.6, 6.11], [0.33, 4.94, 13.17], [5.39, 13.59, 0.92], [13.21, 7.07, 7.18], [0.78, 0.09, 4.59], [9.31, 0.63, 1.33], [13.09, 6.42, 3.05], [2.43, 3.45, 9.84], [7.69, 10.89, 8.6]]}}, "density": {"method": "The volume that VASP's r²SCAN+rVV10 gave after the learned potential's quench.", "known_error": "It was about 4% under the measured density in 32 chalcogenide glasses and films.", "g_per_cm3": 5.47}, "thermal_conductivity": {"method": "Calculated by the harmonic theory of Allen and Feldman, in r²SCAN+rVV10 without spin, by our plane-wave PAW DFT code. That relaxed the cell's atoms again at its volume, to 0.003 eV/Å, and found its force constants by perturbation theory, at 300 eV and Γ. They were interpolated to 4×4×4 wavevectors. The long-ranged forces of the Born charges are left out in this cell, where the filled and empty levels at that k-point, which may be a defect's, lie within 0.5 eV, and the levels there are smeared by 0.05 eV. A mode's diffusivity sums its couplings to the others by the heat flux, and we gave that sum's delta function a Gaussian's standard deviation of 0.28 meV, which is four spacings of the lower half of the modes. The modes have Bose–Einstein statistics, and the structure is frozen at every temperature. Anharmonicity, the long free paths of sound waves, any electrons' heat and a film's interfaces are left out.", "known_error": "It usually reads low, and it failed its check on changes. For about 35 chalcogenide glasses and films at room temperature, it gave a median of about 0.75 of the measured value, and 0.6 to 1.15 for eight in ten. Most bulk selenides read about 0.7, as did Ge₂Sb₂Te₅, the best-measured film, while one laboratory's films and two Te-rich glasses mostly read high. It followed the changes among bulk Ge–Ga–Se glasses, but among like tellurides it did worse than assuming none. Other temperatures are unchecked, and many such glasses soften or crystallise below 600 K.", "cautions": ["Some of these results are doubtful; see the notes after them."], "at_300_k_w_per_m_k": 0.143, "along_x_y_and_z_at_300_k_w_per_m_k": [0.152, 0.146, 0.132], "by_temperature_w_per_m_k": {"100 K": 0.136, "150 K": 0.14, "200 K": 0.142, "250 K": 0.143, "300 K": 0.143, "400 K": 0.144, "500 K": 0.144, "600 K": 0.144}, "notes_on_the_results": {"cautions": ["In this cell, some interpolated modes away from Γ are imaginary, and are left out."]}}, "run_times": ["r²SCAN+rVV10 relaxation, perturbation theory and Allen–Feldman sums in our DFT code (100 atoms): 3,031 s on 16 vCPUs (AMD EPYC)."]}